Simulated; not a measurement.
{"formula": "Sr2Pt4Sn3Ge", "space_group": "P-4m2", "property": "orbital make-up of the electronic states", "method": {"name": "r²SCAN, with Löwdin's projections of the states", "program": "our DFT code", "known_error": "In our tests on 61 crystals, our DFT code and VASP agreed within 0.05 eV on a centre and 1 point on a share nine times in ten, but another choice of orbitals often changes a share by 10 to 60% of itself, and typically moves a centre by 0.1 eV, or by 0.3 for an early metal's d and 0.7 for a metal's p."}, "notes": ["Our DFT code projects the states on free atoms' orbitals, made orthogonal by Löwdin's method, and our own script averages over energy, so counts and shares are approximate.", "A shell's centre is the mean energy of the middle 80% of its filled states, over all its element's atoms, and its marks are the means around their 10% and 90% points. Its count includes its share of the bonds, so a formally empty shell has one too.", "Energies are from the Fermi level, and states are counted down to −12 eV, or −17 for Sn 5s, Sn 5p, Ge 4s and Ge 4p. A shell may have gaps between its marks, so its centre is a mean and needn't be a level. Weight in a distant band can pull a mark far out, and the centre too.", "Densities of states are of both spins, and are converged to about 5%, except beside narrow peaks and in dips. Those at the Fermi level are averaged over about 0.1 eV, so beside a steep edge they take in its tail.", "The rest of the states lies in shells that aren't named, such as most elements' outer s, or in no orbital, as between the atoms. Most metals' empty p shells aren't projected on, so their neighbours' counts and shares take in part of that weight.", "The empty d shell of Sr is projected on for the shares, and not for the counts.", "The d shell of Sr is wide enough to take in part of the neighbours' states, so its weight at the Fermi level can be too high.", "These states are calculated without spin–orbit coupling, which would split Pt 5d and Sn 5p."], "values": {"filled_shells": {"Pt 5d": {"electrons_per_atom": 9.1, "centre_eV": -3.46, "lower_mark_eV": -5.0, "upper_mark_eV": -1.9}, "Sn 5s": {"electrons_per_atom": 1.5, "centre_eV": -7.81, "lower_mark_eV": -9.7, "upper_mark_eV": -1.9}, "Sn 5p": {"electrons_per_atom": 2.9, "centre_eV": -3.37, "lower_mark_eV": -5.9, "upper_mark_eV": -0.5}, "Ge 4s": {"electrons_per_atom": 1.6, "centre_eV": -8.65, "lower_mark_eV": -10.6, "upper_mark_eV": -2.6}, "Ge 4p": {"electrons_per_atom": 3.0, "centre_eV": -3.26, "lower_mark_eV": -6.6, "upper_mark_eV": -0.5}}, "states_at_the_fermi_level_per_eV_per_atom": 0.43, "mean_states_per_eV_per_atom_in_ranges_from_the_fermi_level": {"−1.5 to 0 eV": 0.48, "−0.3 to 0 eV": 0.48, "0 to 0.3 eV": 0.39, "0 to 1.5 eV": 0.39}, "shares_at_the_fermi_level_percent": {"Sn 5p": 32, "Pt 5d": 26, "Sr 4d": 18, "Ge 4p": 9, "Sn 5s": 4, "Ge 4s": 1, "the rest": 9}, "states_at_the_fermi_level_per_eV_per_atom_of_its_element": {"Sr 4d": 0.39, "Pt 5d": 0.28, "Sn 5s": 0.053, "Sn 5p": 0.46, "Ge 4s": 0.06, "Ge 4p": 0.38}}, "structure": {"cell": {"a": 4.622, "c": 10.501}, "sites": [["Sr", "2g", 0, 0.5, 0.2519], ["Pt", "1a", 0, 0, 0], ["Pt", "1b", 0.5, 0.5, 0], ["Pt", "2g", 0, 0.5, 0.6186], ["Sn", "1c", 0.5, 0.5, 0.5], ["Sn", "2g", 0, 0.5, 0.8727], ["Ge", "1d", 0, 0, 0.5]], "relaxed_in": "r²SCAN", "starting_structure": "a calculated one from the Alexandria database"}, "ground_state": {"method": "r²SCAN", "program": "our DFT code", "energy_above_hull_meV_per_atom": 38, "magnetic_order": "none"}, "notes_on_the_results": {"notes": ["Within 1.5 eV of the Fermi level the density of states, per eV and atom and averaged over about 0.1 eV, is highest (0.62) at −0.65 eV. Within 1.5 eV of the Fermi level it is lowest (0.27) at the upper end of that range."]}, "run_times": {"this_property": ["Our DFT code, r²SCAN single point with density of states, 2 runs (10 atoms, 256 k-points, 1,372-point k-mesh for the density of states): 37 s each on 16 vCPUs (AMD EPYC).", "Of these, the runs added for the analysis of the shells (methods run: r²SCAN) used 9.9 vCPU-minutes.", "Of these, the runs added for the analysis of the Fermi level (methods run: r²SCAN) used 9.9 vCPU-minutes.", "A calculation may also rest on runs that weren't added for it."]}}